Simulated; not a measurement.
{"formula": "Rb2KWO3F3", "space_group": "Fmm2", "property": "orbital make-up of the electronic states", "method": {"name": "r²SCAN, with Löwdin's projections of the states", "program": "our DFT code", "known_error": "In our tests on 61 crystals, our DFT code and VASP agreed within 0.05 eV on a centre and 1 point on a share nine times in ten, but another choice of orbitals often changes a share by 10 to 60% of itself, and typically moves a centre by 0.1 eV, or by 0.3 for an early metal's d and 0.7 for a metal's p."}, "notes": ["Our DFT code projects the states on free atoms' orbitals, made orthogonal by Löwdin's method, and our own script averages over energy, so counts and shares are approximate.", "A shell's centre is the mean energy of the middle 80% of its filled states, over all its element's atoms, and its marks are the means around their 10% and 90% points. Its count includes its share of the bonds, so a formally empty shell has one too.", "What a shell has below the lowest energy that is counted, as in the 2s bands of N, O and F, is left out, so its count can be short.", "Energies are from the valence-band top, and states are counted down to −12 eV, or −17 for Rb 4p and K 3p. A shell may have gaps between its marks, so its centre is a mean and needn't be a level. Weight in a distant band can pull a mark far out, and the centre too.", "The shares of the highest filled and the lowest empty state are means over any states that are degenerate with them. Those within 0.3 eV can differ, since a flatter band nearby can outweigh that state.", "The rest of the states lies in shells that aren't named, such as most elements' outer s, or in no orbital, as between the atoms. Most metals' empty p shells aren't projected on, so their neighbours' counts and shares take in part of that weight.", "These states are calculated without spin–orbit coupling, which would split Rb 4p and W 5d.", "The remaining notes are on the crystal's structure and ground state.", "In a wide-gap oxide of Ti, V, Nb, Ta, Mo or W, the gap in r²SCAN is typically 0 to 15% below the measured edge of absorption, by our tests."], "structure": {"cell": {"a": 8.797, "b": 8.961, "c": 9.114}, "sites": [["Rb", "8b", 0.25, 0.25, 0], ["K", "4a", 0, 0, 0.2397], ["W", "4a", 0, 0, 0.7541], ["O", "4a", 0, 0, 0.9478], ["O", "8d", 0.203, 0, 0.7145], ["F", "4a", 0, 0, 0.5155], ["F", "8c", 0, 0.2198, 0.7377]], "relaxed_in": "r²SCAN", "starting_structure": "a calculated one from the Materials Project"}, "values": {"filled_shells": {"Rb 4p": {"electrons_per_atom": 6.0, "centre_eV": -9.18, "lower_mark_eV": -9.3, "upper_mark_eV": -9.1}, "K 3p": {"electrons_per_atom": 6.0, "centre_eV": -11.15, "lower_mark_eV": -11.3, "upper_mark_eV": -11.0}, "W 5d": {"electrons_per_atom": 3.1, "centre_eV": -3.97, "lower_mark_eV": -5.6, "upper_mark_eV": -1.6}, "O 2p": {"electrons_per_atom": 4.9, "centre_eV": -1.57, "lower_mark_eV": -4.0, "upper_mark_eV": -0.2}, "F 2p": {"electrons_per_atom": 5.7, "centre_eV": -3.81, "lower_mark_eV": -5.5, "upper_mark_eV": -2.0}}, "shares_within_0.3_eV_of_the_valence_band_top_percent": {"O 2p": 92, "F 2p": 6, "W 5d": 1, "the rest": 2}, "shares_within_0.3_eV_of_the_conduction_band_bottom_percent": {"W 5d": 65, "O 2p": 21, "F 2p": 8, "the rest": 6}, "shares_of_the_highest_filled_state_percent": {"O 2p": 92, "F 2p": 6, "the rest": 2}, "shares_of_the_lowest_empty_state_percent": {"W 5d": 64, "O 2p": 19, "F 2p": 6, "the rest": 10}}, "ground_state": {"method": "r²SCAN", "program": "our DFT code", "energy_above_hull_meV_per_atom": 77, "magnetic_order": "none"}, "notes_on_the_results": {"notes": ["The highest energy at which Rb 4p holds most of the states is −8.99 eV, and the next band begins 2.75 eV above that. The highest energy at which K 3p holds most of the states is −10.99 eV, and the next band begins 1.55 eV above that."]}, "run_times": {"this_property": ["Our DFT code, r²SCAN single point with density of states (10 atoms, 6×6×6 k-mesh, 12×12×12 k-mesh for the density of states): 61 s on 16 vCPUs (Intel Xeon)."]}}